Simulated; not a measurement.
{"formula": "Ca3CdSe4", "space_group": "P4/mmm", "property": "Bader charges", "method": {"name": "r²SCAN+rVV10, with Bader's analysis of the density", "program": "our DFT code", "known_error": "In our tests on over 100 crystals, our DFT code's and VASP's mean charges of an element differed by 0.01 e in the median, and by about 0.3 e at most, in perchlorates, where our DFT code's match a calculation with all the electrons."}, "notes": ["Sites are numbered by element in the order of the structure's list, and are given only where an element's atoms differ by 0.05 e or more.", "A Bader charge is not an oxidation state: in a salt it's usually smaller, and in an alloy it also counts how the atoms share the space.", "Our own script averages the atoms' charges, and gives any maximum of the density on a bond between two like atoms of a non-metal or metalloid to those atoms.", "The remaining notes are on the crystal's structure and ground state.", "The gap in r²SCAN+rVV10 is typically 20 to 30% too narrow, by our tests."], "structure": {"cell": {"a": 4.138, "c": 11.686}, "sites": [["Ca", "1a", 0, 0, 0], ["Ca", "2h", 0.5, 0.5, 0.2538], ["Cd", "1b", 0, 0, 0.5], ["Se", "1c", 0.5, 0.5, 0], ["Se", "1d", 0.5, 0.5, 0.5], ["Se", "2g", 0, 0, 0.255]], "relaxed_in": "r²SCAN+rVV10", "starting_structure": "a calculated one from the Alexandria database"}, "values": {"mean_charges_e": {"Ca": 1.49, "Cd": 0.91, "Se": -1.35}, "charges_of_unlike_sites_e": {"Se1": -1.5, "Se2": -1.13, "Se3": -1.38}, "mean_basin_volumes_Å3": {"Ca": 13.6, "Cd": 18.8, "Se": 35.2}}, "ground_state": {"method": "r²SCAN+rVV10", "program": "our DFT code", "energy_above_hull_meV_per_atom": 33, "magnetic_order": "none"}, "run_times": {"this_property": ["Our DFT code, r²SCAN+rVV10 single point with Bader charges (8 atoms, 196 k-points): 25 s on 4 vCPUs (Intel Xeon)."]}}